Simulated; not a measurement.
{"formula": "CaAu10Sn", "space_group": "Pmmm", "property": "plasma frequency and Fermi velocity", "method": {"name": "r²SCAN", "program": "The DFT code and BoltzTraP2 26.3.1", "known_error": "In our tests on 28 metals, its plasma frequencies missed the measured ones by 13% in the median and were mostly too high, most of all in the magnets Fe and FeSn, at 1.7 and 2.6 times the measured."}, "notes": ["BoltzTraP2 interpolated the bands from 2548 irreducible k-points. The sums over the Fermi surface are at 300 K, without spin–orbit coupling. The plasma frequency is Drude's, unscreened. All electrons are taken to have one mean free path λ, which isn't calculated. Correlations that make electrons heavier are left out."], "values": {"plasma_frequency_eV": 4.72, "rms_fermi_velocity_1e5_m_per_s": 6.93, "resistivity_times_mean_free_path_1e-16_ohm_m2": 16.3, "lowest_plasma_frequency_eV": 4.02, "highest_plasma_frequency_eV": 5.62, "resistivity_times_mean_free_path_along_best_axis_1e-16_ohm_m2": 12.6, "resistivity_times_mean_free_path_along_worst_axis_1e-16_ohm_m2": 20.4}, "structure": {"cell": {"a": 4.656, "b": 5.589, "c": 9.522}, "sites": [["Ca", "1a", 0, 0, 0], ["Au", "1d", 0.5, 0, 0.5], ["Au", "1f", 0.5, 0.5, 0], ["Au", "2q", 0, 0, 0.3358], ["Au", "2r", 0, 0.5, 0.1735], ["Au", "4v", 0.5, 0.2453, 0.2444], ["Sn", "1g", 0, 0.5, 0.5]], "relaxed_in": "r²SCAN", "starting_structure": "a calculated one from the Alexandria database"}, "ground_state": {"method": "r²SCAN", "program": "dft", "energy_above_hull_meV_per_atom": 76, "magnetic_order": "none"}, "notes_on_the_results": {"notes": ["The plasma frequency is 5.62 eV along a, 4.38 along b and 4.02 along c, with a root mean square of 4.72. On their own k-mesh, these sums have 0.37 states per eV and atom at the Fermi level.", "The resistivity times λ is 12.6 × 10⁻¹⁶ Ω m² along a, 18.1 along b and 20.4 along c, with a harmonic mean of 16.3."]}, "run_times": {"this_property": ["r²SCAN single point with band energies, 13 runs (12 atoms, 180 k-points): from 10 s (bands at 69 k-points) to 33 s (bands at 320 k-points) on 16 vCPUs (Intel Xeon), summing to 5.2 min.", "BoltzTraP2, band interpolation and Boltzmann transport, 5 runs (12 atoms, 7 bands): from 5 s (69 irreducible k-points) to 47 s (2,548 irreducible k-points) on 4 vCPUs (Intel Xeon), summing to 78 s.", "Together these used 89 vCPU-minutes."]}}